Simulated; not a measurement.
{"formula": "Ca3Ni", "space_group": "Cmcm", "property": "relaxed structure and formation energy", "method": {"name": "r²SCAN+rVV10", "program": "dft", "known_error": "On layered crystals in our tests, it missed measured formation enthalpies by 0.08 eV per atom and volumes by 1.9% on average. Its competing phases and elements may have used any of our builds. Put on one zero, their energies agreed within 0.13 meV per atom in nine of ten, but about one magnetic run in fifty ended in another state."}, "notes": ["A learned potential took the relaxation's first steps, and DFT finished it. No distortion of lower symmetry was looked for, except any that an order of spins or orbitals brings, so the crystal may be unstable against one.", "The hull is built from a list of measured and predicted phases of these elements, in the same method. Most of those were relaxed by a learned potential and then loosely by DFT, which in a few left the potential's cell as it was.", "In our tests the cohesive energies of 22 transition metals missed by 0.4 eV per atom on average, and a compound carries its elements' errors in proportion.", "The states at the Fermi level are averaged over about 0.1 eV.", "A label such as Ca1 counts that element's sites, in the structure's order.", "The formation energy is relative to fcc Ca and ferromagnetic fcc Ni."], "caution": "Some of these results are doubtful; see the notes after them.", "values": {"formation_energy_eV_per_atom": 0.006, "energy_above_hull_meV_per_atom": 54, "cohesive_energy_eV_per_atom": 2.88, "band_gap_eV": 0.0, "states_at_fermi_level_per_eV_per_atom": 0.53, "unenhanced_sommerfeld_coefficient_mJ_per_K2_per_mol_of_atoms": 1.24, "density_g_per_cm3": 2.47, "volume_Å3_per_atom": 30.06, "magnetic_order": "none", "dimensions_of_bonding": 2, "is_polar": false, "nearest_neighbours_Å": {"Ca–Ni": 2.85}, "neighbours": {"Ca1": "2 Ni at 2.85 Å (88° apart) and 6 Ca (4 at 3.72 and 2 at 3.82 Å)", "Ca2": "3 Ni (2 at 2.95 and 1 at 3.29 Å) and 6 Ca at 3.44 to 3.82 Å", "Ni": "8 Ca (2 at 2.85, 4 at 2.95 and 2 at 3.29 Å)"}, "shortest_distances_of_other_pairs_Å": {"Ni–Ni": 3.95}, "lowest_mixture_of_other_formulas": [{"formula": "Ca3Ni2", "space_group": "C2/m", "share_of_atoms": 0.625, "formation_energy_eV_per_atom": -0.078, "structure_is_from": "our own calculations"}, {"formula": "Ca", "share_of_atoms": 0.375}], "energy_above_that_mixture_meV_per_atom": 54}, "structure": {"cell": {"a": 3.948, "b": 12.798, "c": 9.519}, "sites": [["Ca", "4c", 0, 0.0849, 0.25], ["Ca", "8f", 0, 0.3518, 0.0695], ["Ni", "4c", 0, 0.7453, 0.25]], "relaxed_in": "r²SCAN+rVV10", "before_relaxation": {"source": "a calculated one from the Alexandria database", "space_group": "Cmcm", "cell": {"a": 3.979, "b": 12.783, "c": 9.551}, "sites": [["Ca", "4c", 0, 0.0834, 0.25], ["Ca", "8f", 0, 0.352, 0.0683], ["Ni", "4c", 0, 0.7456, 0.25]]}}, "notes_on_the_results": {"notes": ["The strongest bonds, judged by their lengths, form layers, and the shortest contact between those is Ca–Ca at 3.97 Å.", "Another structure of this formula, one built by analogy with a form of NiBi₃, in space group Pnma, lies 46 meV per atom below the crystal. That structure has a formation energy of −0.040 eV per atom and 31.8 Å³ per atom, and is listed with 16 atoms in its primitive cell. On its own mesh of k-points, that structure's gap is zero in r²SCAN+rVV10.", "No lower state came from starting with parallel spins.", "The Ca–Ca contact of 3.97 Å isn't counted as a bond, but is at most 5% longer than the bonds in Ca metal, so the crystal's bonding may well be three-dimensional after all."]}, "run_times": {"relaxation_and_ground_state": ["The learned potential PET-OMat, first guess at the structure, which DFT may not use (8 atoms): 9 s on 4 vCPUs (AMD EPYC).", "r²SCAN+rVV10 single point, 4 runs (8 atoms): from 10 s (144 k-points, light settings) to 40 s (144 k-points, spin-polarised, light settings) on 4 vCPUs (AMD EPYC), summing to 1.9 min.", "r²SCAN+rVV10 relaxation, 3 runs (8 atoms): from 8 s (160 k-points, 3 steps) to 19 s (432 k-points, 5 steps) on 16 vCPUs (AMD EPYC), summing to 38 s.", "r²SCAN+rVV10 single point with band energies (8 atoms, 180 k-points, bands at 168 k-points): 11 s on 16 vCPUs (AMD EPYC).", "Together these used 21 vCPU-minutes."]}}